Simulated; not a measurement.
{"formula": "PdAu6", "space_group": "R-3m", "property": "Bader charges", "method": {"name": "r²SCAN, with Bader's analysis of the density", "program": "our DFT code", "known_error": "In our tests on over 100 crystals, our DFT code's and VASP's mean charges of an element differed by 0.01 e in the median, and by about 0.3 e at most, in perchlorates, where our DFT code's match a calculation with all the electrons."}, "notes": ["A Bader charge is not an oxidation state: in a salt it's usually smaller, and in an alloy it also counts how the atoms share the space.", "Our own script averages the atoms' charges, and gives any maximum of the density on a bond between two like atoms of a non-metal or metalloid to those atoms.", "Electrons between the atoms, as in an electride, count as an atom's unless the density has a maximum there.", "The values leave out spin–orbit coupling."], "structure": {"cell": {"a": 4.597, "c": 19.765}, "sites": [["Pd", "3a", 0, 0, 0], ["Au", "6c", 0, 0, 0.1417], ["Au", "6c", 0, 0, 0.2857], ["Au", "6c", 0, 0, 0.4269]], "relaxed_in": "r²SCAN", "starting_structure": "a calculated one from the Alexandria database"}, "values": {"mean_charges_e": {"Pd": 0.09, "Au": -0.02}, "mean_basin_volumes_Å3": {"Pd": 15.5, "Au": 17.5}}, "ground_state": {"method": "r²SCAN", "program": "our DFT code", "energy_above_hull_meV_per_atom": 25, "magnetic_order": "none"}, "run_times": {"this_property": ["Our DFT code, r²SCAN single point with Bader charges (7 atoms, 864 k-points): 20 s on 4 vCPUs (AMD EPYC)."]}}